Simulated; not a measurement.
{"formula": "Sc2HfPd3Ge3", "space_group": "Amm2", "property": "optical response and colour of a metal", "method": {"name": "r²SCAN", "program": "dft", "known_error": "In our tests on 21 metals, its reflectance near 633 nm missed the measured one by 4 percentage points in the median, but by 19 to 28 in copper, TiN and AuAl₂, and in an earlier test by 38 in VN."}, "notes": ["The spectrum is that of independent particles, without local fields or spin–orbit coupling. The free electrons' damping isn't calculated, but taken as 0.1 eV. The transitions between bands are smeared by 0.1 eV, and their lifetimes, which would smooth peaks and dips, are left out.", "A reflectance is a flat surface's at normal incidence, and the colour is that of its mirror reflection in daylight. They and ε are means over polarisations. The film is free-standing and has that mean ε, and the sunlight is AM1.5G. The sphere is far smaller than the wavelength, and a value for a range is a mean over photon energy.", "The lowest plasmon is taken as the first energy at which ε₁ rises through zero with an ε₂ under 2, or under 5 if that zero is sharp. The strongest peak of energy loss can lie far higher. Over 8 eV ε₁ often grazes zero, so the plasmon can be many eV wide, and another zero could have counted. Its energy hasn't been tested against measurement."], "structure": {"cell": {"a": 3.871, "b": 11.688, "c": 6.771}, "sites": [["Sc", "4d", 0, 0.2088, 0], ["Hf", "2a", 0, 0, 0.3713], ["Pd", "2b", 0.5, 0, 0.0381], ["Pd", "4e", 0.5, 0.1294, 0.6669], ["Ge", "2a", 0, 0, 0.7831], ["Ge", "4e", 0.5, 0.1641, 0.2931]], "relaxed_in": "r²SCAN", "starting_structure": "a calculated one from the Open Quantum Materials Database"}, "values": {"unscreened_plasma_energy_of_free_electrons_eV": 3.06, "least_unscreened_plasma_energy_over_polarisations_eV": 2.2, "polarisation_of_plasmon_and_onset": "along a", "lowest_plasmon_eV": 16.34, "interband_onset_eV": null, "reflectance_percent": {"450 nm": 44, "550 nm": 45, "633 nm": 50, "650 nm": 49}, "permittivity_at_633_nm": {"ε1": 5.1, "ε2": 19}, "interband_ε2": {"0.5 eV": 46, "0.75 eV": 18, "1 eV": 16, "1.25 eV": 16, "1.5 eV": 17, "2 eV": 18, "3 eV": 14, "5 eV": 9.7}, "colour_CIELAB": {"L*": 73, "a*": 3, "b*": 2, "C*": 3}, "sunlight_absorbed_by_an_opaque_piece_percent": 51, "daylight_through_a_10_nm_film_percent": 29, "width_of_hyperbolic_range_eV": 0.0, "absorption_of_a_small_sphere_in_water_um2_per_um3": {"400 to 700 nm": 14, "700 to 1350 nm": 6.2}, "mean_interband_ε2_from_800_to_2500_nm": 19}, "ground_state": {"method": "r²SCAN", "program": "dft", "energy_above_hull_meV_per_atom": 11, "magnetic_order": "none"}, "notes_on_the_results": {"notes": ["The free electrons' plasma energy is 3.06 eV (4.0 along a, 2.2 along b and 2.7 along c). The plasmon is given for light polarised along a, where the crystal conducts best. That polarisation's ε₁ first rises through zero at 1.28 eV, but with an ε₂ of 14 that is too damped to count as a plasmon. The lowest zero that is sharp, or has little loss, is the plasmon at 16.34 eV.", "For light polarised along a, the ε₂ of the transitions between bands is already over 1 at 0.3 eV, the lowest energy that is looked at, so no onset is given. A clear window, in which it stays under 1 just above the plasmon, is looked for only where the plasmon lies under 5 eV.", "At 633 nm, by axis, ε is −0.67 + 17i along a, 10 + 20i along b and 5.8 + 18i along c. Depending on the polarisation, it reflects 52% along a, 49% along b and 48% along c, a contrast of 4 points.", "The absorption of a small sphere of it in water has no strong, clear peak between 0.5 and 5 eV, but rises to 49 μm² per μm³ by 5 eV. The sphere's plasmon needs ε₁ near −3.5 and a small ε₂.", "From 4.35 eV to 5.30 eV, ε₁ is negative for one polarisation and positive for another, and that is the widest of several such stretches. But to count as hyperbolic it has to be larger in size than ε₂ in both, and no such range is 0.05 eV wide. Within that stretch it comes nearest at 4.60 eV, where ε is −1.4 + 11i along a, 1.7 + 9.6i along b and 1.5 + 9.6i along c."]}, "run_times": {"this_property": ["r²SCAN single point with independent-particle optics (9 atoms, 384 k-points, 96-point k-mesh for the optics, 149 bands, k·p interpolation between the k-points): 90 s on 4 vCPUs (AMD EPYC)."]}}